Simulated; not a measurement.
{"formula": "Ba6Au2O", "space_group": "P2_1/c", "property": "band gap", "method": {"name": "HSE06, without phonons or spin–orbit coupling", "program": "dft", "known_error": "In our tests HSE06 closed several narrow gaps, of up to 0.3 eV, and an optical one of 0.75 eV. A zero can also be false where the real crystal has a lower symmetry."}, "notes": ["The calculation keeps the crystal's symmetry, so it could miss a gap that needs orbitals or charges to order, or atoms to pair."], "values": {"band_gap_eV": 0.0, "band_gap_with_spin_orbit_eV": null}, "structure": {"cell": {"a": 7.587, "b": 8.41, "c": 13.212, "beta": 124.09}, "sites": [["Ba", "4e", 0.1104, 0.0348, 0.2336], ["Ba", "4e", 0.2196, 0.6973, 0.062], ["Ba", "4e", 0.3634, 0.1622, 0.0608], ["Au", "4e", 0.2946, 0.108, 0.7481], ["O", "2a", 0, 0, 0]], "relaxed_in": "r²SCAN", "starting_structure": "a calculated one from the Alexandria database"}, "ground_state": {"method": "r²SCAN", "program": "dft", "energy_above_hull_meV_per_atom": 43, "band_gap_eV": 0.0, "band_gap_with_spin_orbit_eV": 0.0, "magnetic_order": "none"}, "notes_on_the_results": {"notes": ["HSE06 with spin–orbit coupling wasn't run, since so plain a metal would have no gap with it either."]}, "run_times": {"this_property": ["HSE06 single point with band energies (18 atoms, 18 k-points, bands at 16 k-points): 27 s on 32 vCPUs (AMD EPYC)."]}}